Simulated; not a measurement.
{"formula": "TmVO4", "space_group": "I4_1/a", "property": "relaxed structure and formation energy", "method": {"name": "r²SCAN", "program": "our DFT code", "known_error": "On compounds of trivalent lanthanides with 4f in the core in our tests, it missed measured volumes by 1.5% and five formation enthalpies by 0.1 eV per atom on average. Its competing phases and elements may have used one too. Put on one zero, their energies agreed within 0.13 meV per atom in nine of ten, but about one magnetic run in fifty ended in another state."}, "notes": ["A learned potential took the relaxation's first steps, and DFT finished it. No distortion of lower symmetry was looked for, except any that an order of spins or orbitals brings, so the crystal may be unstable against one.", "The hull is built from a list of measured and predicted phases of these elements, in the same method. Most of those were relaxed by a learned potential and then loosely by DFT, which in a few left the potential's cell as it was.", "The formation energy is relative to hcp Tm (taken without spin, though weak 5d moments would lower that metal by about 25 meV per atom in r²SCAN with 4f frozen), bcc V and O₂ molecules.", "Tm is calculated as trivalent, with its 4f electrons held in the core, so their moment and levels are left out. Its PAW file is pslibrary's, regenerated with an added f projector that was set by agreement with VASP.", "Holding 4f in the core leaves false steps in formation energy from one lanthanide to the next. In our tests against measurement, and relative to La₂O₃, the sesquioxides in plain r²SCAN are bound too weakly by 0.4 eV for each Pr, 0.25 for Nd and 0.1 for Sm, and too strongly by up to 0.1 for Tb to Er and 0.2 for Tm. Gd's and Lu's, with 4f in the valence, are 0.15 and 0.2 too weak on that scale. The steps are smaller in alloys. The energy above the hull mostly cancels these steps. A frozen 4f shell overstates the lanthanides' contraction. In our r²SCAN tests against measured cells, insulators' volumes were typically 2% too large with Pr or Nd and 1 to 2% too small with Dy to Tm, against 0.5% too large with Y, La or Lu. Tm's empty 4f level may really lie below the conduction band, and narrow the gap.", "The gap in r²SCAN is usually too narrow, unless a real 4f level lies inside it."], "structure": {"origin_choice": 2, "cell": {"a": 4.972, "c": 10.996}, "sites": [["Tm", "4a", 0, 0.25, 0.125], ["V", "4b", 0, 0.25, 0.625], ["O", "16f", 0.1494, 0.006, 0.2938]], "relaxed_in": "r²SCAN", "before_relaxation": {"source": "a calculated one from the Open Quantum Materials Database", "space_group": "I4_1/a", "origin_choice": 2, "cell": {"a": 4.985, "c": 11.004}, "sites": [["Tm", "4a", 0, 0.25, 0.125], ["V", "4b", 0, 0.25, 0.625], ["O", "16f", 0.1538, 0.007, 0.2924]]}}, "values": {"formation_energy_eV_per_atom": -3.307, "energy_above_hull_meV_per_atom": 22, "band_gap_eV": 3.01, "gap_is_direct": true, "least_direct_gap_eV": 3.01, "density_g_per_cm3": 6.94, "volume_Å3_per_atom": 11.33, "magnetic_order_without_4f_moments": "none", "dimensions_of_bonding": 3, "is_polar": false, "nearest_neighbours_Å": {"V–O": 1.72, "Tm–O": 2.3}, "neighbours": {"Tm": "8 O (4 at 2.30 and 4 at 2.34 Å) [TmO₈ triangular dodecahedron]", "V": "4 O at 1.72 Å [VO₄ tetrahedron, angles 106 to 118°]", "O": "1 V at 1.72 Å and 2 Tm at 2.30 and 2.34 Å"}, "shortest_distances_of_other_pairs_Å": {"Tm–V": 3.52, "Tm–Tm": 3.71, "V–V": 3.71}, "lowest_mixture_of_other_formulas": [{"formula": "TmV3O9", "space_group": "C2/c", "share_of_atoms": 0.542, "formation_energy_eV_per_atom": -2.841, "structure_is_from": "Alexandria"}, {"formula": "Tm3VO7", "space_group": "C222_1", "share_of_atoms": 0.458, "formation_energy_eV_per_atom": -3.575, "structure_is_by_analogy": true}], "energy_above_that_mixture_meV_per_atom": -129}, "measured": ["Measured on TmVO4 (I41/amd): band gap 3.7 eV (optical measurement).", "Measured on TmVO4 (I41/amd): volume 12.66 Å³/atom (diffraction)."], "notes_on_the_results": {"notes": ["Through its 8 O, Tm shares edges with 4 Tm, and corners with 8 V. Through its 4 O, V shares corners with 8 Tm.", "The crystal lies 22 meV per atom above another structure of this formula, one from the Materials Project in space group I4_1/amd. That structure has a formation energy of −3.329 eV per atom and 12.8 Å³ per atom, and is listed with 12 atoms in its primitive cell. On its own mesh of k-points, that structure's gap is 3.3 eV in r²SCAN. The Materials Project or the COD lists a sample in that space group.", "No moments survive from a start with parallel spins.", "The band gap is direct, at Γ."]}, "run_times": {"relaxation_and_ground_state": ["The learned potential PET-OMat, first guess at the structure, which DFT may not use (12 atoms): 6 s on 4 vCPUs (Intel Xeon).", "Our DFT code, r²SCAN single point, 2 runs (12 atoms): 8 s (75 k-points, spin-polarised) and 10 s (288 k-points) on 4 vCPUs (AMD EPYC).", "Our DFT code, r²SCAN relaxation (12 atoms, 75 k-points, 6 steps): 13 s on 4 vCPUs (AMD EPYC).", "Our DFT code, r²SCAN single point with band energies, 2 runs (12 atoms, 75 k-points): 5 s (bands at 3 k-points) and 11 s (bands at 80 k-points) on 4 vCPUs (AMD EPYC).", "Together these used 3.5 vCPU-minutes."]}}